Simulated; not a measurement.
{"formula": "BiCm3O3", "space_group": "C2/m", "property": "band gap", "method": {"name": "HSE06, without phonons or spin–orbit coupling", "program": "dft", "known_error": "We have no test on such magnets, and in our tests on four magnetic dioxides of actinides HSE06 missed the measured gap by 0.3 eV on average."}, "notes": ["Whether the gap is direct is judged in the zone of the magnetic cell, which is twice as large as the crystal's primitive cell and folds its bands.", "Spin–orbit coupling, which is left out, may narrow or close this gap.", "In our tests on 266 insulators with bismuth, it took 0.45 eV off the gap in the median, and up to 1.7.", "HSE06 with spin–orbit coupling isn't set up here for magnets.", "The remaining notes are on the crystal's structure and ground state.", "Nearly all the compounds of Cm from which the hull is built are copies of like elements' compounds, so a missing competing phase is likelier than usual.", "The ground state's band edges weren't searched for again with spin–orbit coupling, so its gap with that may be too wide. The ground state's two gaps alone don't show whether spin–orbit coupling has inverted the bands.", "r²SCAN can choose the wrong magnetic order, or give one to a crystal that really has none."], "structure": {"cell": {"a": 13.545, "b": 4.002, "c": 12.071, "beta": 118.85}, "sites": [["Bi", "4i", 0.1221, 0, 0.1809], ["Cm", "4i", 0.1521, 0, 0.7042], ["Cm", "4i", 0.371, 0, 0.5996], ["Cm", "4i", 0.3801, 0, 0.0586], ["O", "4i", 0.1593, 0, 0.511], ["O", "4i", 0.1903, 0, 0.9101], ["O", "4i", 0.437, 0, 0.2988]], "relaxed_in": "r²SCAN", "starting_structure": "a guess, made by putting other elements into another crystal's structure, with its cell estimated from like compounds, by learned potentials and a fit to DFT's volumes"}, "values": {"band_gap_eV": 0.5, "gap_type": "indirect", "least_direct_gap_eV": 0.56, "band_gap_with_spin_orbit_eV": null}, "ground_state": {"method": "r²SCAN", "program": "dft", "energy_above_hull_meV_per_atom": 0, "band_gap_eV": 0.41, "band_gap_with_spin_orbit_eV": 0.3, "magnetic_order": "antiferromagnetic"}, "run_times": {"this_property": ["HSE06 single point with band energies, 2 runs (28 atoms, 12 k-points, bands at 8 k-points, spin-polarised): 13 to 18 min each on 32 vCPUs (Intel Xeon).", "PBEsol+U single point, 2 runs (28 atoms, 6 k-points, spin-polarised): 37 to 41 s each on 4 vCPUs (Intel Xeon).", "PBEsol+U search for the lowest filling of the orbitals (28 atoms, 6 k-points, spin-polarised, light settings): 26 s on 4 vCPUs (Intel Xeon).", "Together these used 17 vCPU-hours."]}}